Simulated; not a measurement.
{"formula": "BaPt4Sn4", "space_group": "P4_2/n", "property": "electric field gradients and quadrupole couplings", "method": {"name": "r²SCAN", "program": "dft", "known_error": "These runs use's own PAW data, which differ from the ground state's."}, "notes": ["The gradients are for atoms at rest. Vzz is the tensor's principal value of largest size. A coupling is the size of eQVzz/h, for the isotope's tabulated quadrupole moment Q (Stone, IAEA, INDC(NDS)-0833, 2021).", "Spin–orbit coupling is left out, which can move the gradients at and beside Pt and Sn. In our tests it moved some heavy elements' by next to nothing, and Bi's in Bi₂Se₃ by over half.", "We haven't compared a gradient at Pt with measurement, so the known error doesn't cover it."], "caution": "Some of these results are doubtful; see the notes after them.", "values": {"sites": {"Ba": {"Vzz_1e21_V_per_m2": 14.2, "asymmetry": 0.0, "isotope": "137Ba", "quadrupole_coupling_size_MHz": 81.3, "highest_NQR_line_MHz": 40.7}, "Pt": {"Vzz_1e21_V_per_m2": -21.6, "asymmetry": 0.69, "Vzz_axis": "at 44° to its shortest bond (to Sn)"}, "Sn": {"Vzz_1e21_V_per_m2": 7.7, "asymmetry": 0.95}}}, "structure": {"origin_choice": 2, "cell": {"a": 9.1, "c": 5.291}, "sites": [["Ba", "2a", 0.25, 0.25, 0.25], ["Pt", "8g", 0.0792, 0.58, 0.6776], ["Sn", "8g", 0.1181, 0.6288, 0.1724]], "relaxed_in": "r²SCAN", "starting_structure": "a calculated one from the Alexandria database"}, "ground_state": {"method": "r²SCAN", "program": "dft", "energy_above_hull_meV_per_atom": 69, "magnetic_order": "none"}, "notes_on_the_results": {"notes": ["By Löwdin's projections in the DFT code, Pt's d orbitals hold 9.11 electrons, and dxy + dx²−y² − (dxz + dyz)/2 − dz² is +0.10, with z along the axis of Vzz. These counts move charge from anions to cations, so they compare only between sites with like neighbours, and to about 0.03 electron. A positive imbalance makes Vzz more positive, but uneven p orbitals, which aren't counted, often outweigh it.", "The gradient at Pt is what is left of large parts that cancel.", "At Ba and Sn, a coarser mesh of k-points may change the gradient by up to a quarter, or by 0.04 × 10²¹ V/m² where it is small.", "Where the asymmetry is near 1, Vzz's sign and axis say little."]}, "run_times": {"this_property": ["r²SCAN single point with electric field gradients (18 atoms, 400 k-points): 2.3 min on 4 vCPUs (Intel Xeon).", "r²SCAN single point with electric field gradients on a coarser k-mesh as a check (18 atoms, 192 k-points): 53 s on 4 vCPUs (Intel Xeon).", "r²SCAN single point (18 atoms, 192 k-points): 12 s on 16 vCPUs (AMD EPYC).", "Together these used 16 vCPU-minutes."]}}